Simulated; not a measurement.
{"material": "amorphous SiO₂/largely crystalline HfO₂ with an oxide layer of 75% Mo and 25% Sc", "family": "dipole layers between amorphous silica and largely crystalline hafnia", "design": {"dopant": "Sc", "codopant": "Mo", "share": 75}, "added_cations_1e14_per_cm2": {"Mo": 5.44, "Sc": 1.81}, "method": "Learned potentials made this structure. NEP89 quenched the two films, and PET-MAD relaxed them, and then, with every mass set to 25 u, melted the middle of the stack at 5000 K, held it at 3200 K for 4.5 ps, cooled it to 1400 K in 9 ps and then to 100 K, and relaxed it. r²SCAN at 500 eV (PAW, Γ point, dipole correction) then relaxed it for up to 12 steps, towards 0.12 eV/Å. Atoms tagged 0 stayed where the potentials put them, and those tagged 2 moved as one body. The undoped stacks' and crystalline oxides' values were calculated beforehand in the DFT code, with the same PAW files. A threshold shift is the vacuum step of a blank, which is the same stack with a layer of HfO₂, less this stack's.", "check_against_measurements": "This method missed its check: for six elements, differences between mean shifts were 0.32 V off, where 0.25 was allowed and predicting no change gives 0.44. That supports a large change's direction, and not its size. The other quantities are unchecked. No measured shift was compared for Mo. Measured with Sc alone, in other stacks: −0.05 V for a whole film of its oxide, with fixed charge taken out (Adachi et al., ECS Transactions 11(4), 157, 2007).", "limits": "There is no silicon channel, gate metal or fixed charge, and the layer was put at the interface by hand. The potentials have no explicit long-range electrostatics. PET-MAD's energies favour large dipoles more than r²SCAN's do, so it probably exaggerates differences between layers. The slab's free faces can set its gap. The melt's height is fixed by an assumed volume for each oxide, which the added thickness mostly repeats.", "note": "This is one small glass. Its step scatters from glass to glass by 0.6 to 1.2 V, depending on the layer, so only the mean of many is a prediction. A state's shares are as the DFT code divides it among the atoms, and another division would give other shares.", "zero_of_the_shifts": "The blank only adds HfO₂ to HfO₂, which should shift nothing, yet its vacuum step lies 0.26 ± 0.05 V from that of the stack with no layer, for an unknown cause. So the zero of these shifts is unsure by about that much, and those from the blank were mostly more negative than the measured ones. This layer's mean shift is negative from the blank and positive from the stack with no layer, so the calculation doesn't show which way it moves a threshold.", "threshold_shift_of_all_cells_V": {"mean": -0.142, "standard_error": 0.07, "cells": 127, "mean_from_the_stack_with_no_layer": 0.121}, "r2SCAN": {"vacuum_step_hafnia_less_silica_eV": -1.178, "slab_gap_eV": 2.442, "highest_filled_state_shares": {"Si": 0.0, "O": 0.95, "Hf": 0.05, "Mo": 0.0, "Sc": 0.0}, "lowest_empty_state_shares": {"Si": 0.01, "O": 0.39, "Hf": 0.03, "Mo": 0.57, "Sc": 0.0}, "threshold_shift_V": -0.606, "largest_force_left_eV_per_angstrom": 0.092, "dopants": {"Mo": {"effective_coordination_number": 3.87, "oxygen_bond_angstrom": 1.783, "share_of_its_oxygens_on_Si": 0.17, "share_of_its_oxygens_on_Hf": 0.54}, "Sc": {"effective_coordination_number": 4.61, "oxygen_bond_angstrom": 2.071, "share_of_its_oxygens_on_Si": 0.38, "share_of_its_oxygens_on_Hf": 0.12}}, "Si_O_Si_bridges": 43, "oxygens_on_one_Si": 11, "O_O_bonds": 0}, "structure_from_the_learned_potentials": {"cell_angstrom": [10.5, 10.5, 31.0], "elements": "Si Si Si O O Si O Si O O O O O Si O Si O Si O O O Si O O Si O O O O O Si Si Si O Si Si O Si O O O O Si O Si O O O O O Si Si O O O Si Si O O O Si O O Si O O O O O O O O O O Hf O Hf Hf Hf O O Hf O O O O O O Hf Hf O Hf Hf O O Hf Hf O O Hf Hf Hf O O O Hf O Hf O Hf Hf O O O O O Hf O O Hf O O O O O O O O O O Hf O O O O O Hf O O Hf O O O Hf Mo O O O O Mo Sc O O O O O O Mo O O O O Mo O O O O O O O Mo Mo Sc", "tags": "01111111100001010101110111110010001100111110011111000000000100001001011121112222112112211221212212122121211122121112112211112121121122212122222111111111111111111111111111111", "positions_angstrom": [[6.223, 4.49, 6.858], [6.156, 4.237, 9.964], [8.545, 2.556, 10.704], [3.631, 2.896, 12.77], [8.179, 6.725, 10.334], [1.09, 5.562, 11.13], [0.977, 4.992, 9.62], [9.126, 7.037, 11.608], [10.136, 5.808, 11.835], [4.187, 0.811, 6.208], [7.568, 8.087, 6.309], [6.368, 3.982, 8.386], [7.666, 4.291, 6.11], [6.801, 8.248, 12.899], [9.73, 7.758, 7.79], [4.62, 2.225, 11.71], [4.166, 2.169, 8.402], [2.75, 2.188, 18.471], [9.373, 4.705, 8.045], [0.057, 1.767, 14.886], [5.833, 1.645, 12.732], [1.598, 9.765, 13.161], [4.89, 8.663, 6.663], [2.041, 8.499, 14.086], [7.233, 0.723, 12.485], [5.766, 5.776, 10.196], [6.908, 0.124, 11.003], [8.556, 1.658, 12.065], [3.679, 10.112, 8.501], [10.27, 10.38, 7.518], [7.507, 0.202, 9.517], [9.988, 9.17, 8.532], [6.169, 7.696, 7.118], [6.127, 0.39, 8.683], [6.624, 7.141, 10.155], [2.912, 4.272, 13.305], [9.416, 6.224, 5.761], [9.2, 7.764, 6.256], [9.948, 3.255, 10.451], [1.827, 4.575, 12.148], [5.608, 7.961, 13.913], [10.075, 8.299, 11.203], [1.113, 8.439, 10.661], [8.571, 9.499, 9.209], [10.389, 3.931, 9.057], [6.183, 8.091, 11.385], [8.303, 1.612, 9.409], [7.467, 3.751, 10.786], [1.83, 7.0, 10.884], [8.399, 5.09, 17.886], [9.216, 4.729, 6.414], [3.746, 9.859, 6.881], [6.428, 7.874, 8.742], [5.076, 3.48, 6.253], [2.205, 9.547, 6.34], [0.645, 10.102, 6.185], [0.906, 2.618, 6.515], [0.977, 9.071, 9.152], [0.717, 1.18, 5.713], [4.996, 3.389, 10.678], [3.995, 2.358, 6.781], [5.842, 6.102, 6.82], [2.51, 2.918, 6.389], [4.596, 0.791, 9.164], [4.255, 0.97, 10.747], [0.59, 2.769, 8.135], [10.373, 3.712, 5.838], [1.876, 9.492, 11.596], [10.183, 8.895, 5.49], [6.728, 2.4, 16.507], [1.126, 5.17, 18.057], [3.777, 5.584, 13.54], [9.779, 4.676, 23.688], [4.528, 3.321, 21.124], [8.072, 4.627, 19.897], [8.172, 7.345, 12.879], [1.03, 0.541, 23.981], [6.279, 8.449, 25.078], [2.775, 3.202, 25.08], [6.279, 9.923, 23.689], [4.736, 8.384, 21.195], [9.843, 2.236, 21.382], [6.278, 1.95, 23.496], [9.967, 9.014, 20.478], [6.284, 0.582, 20.149], [4.527, 1.906, 25.453], [1.029, 1.911, 25.453], [6.122, 5.639, 19.855], [6.164, 7.084, 21.361], [9.778, 3.204, 25.081], [2.78, 9.926, 23.695], [9.559, 7.268, 21.388], [6.276, 3.201, 25.08], [1.072, 9.305, 18.359], [1.029, 7.159, 25.454], [9.782, 8.454, 25.082], [2.777, 2.071, 21.438], [2.779, 1.953, 23.495], [8.196, 0.752, 21.821], [4.528, 0.539, 23.98], [4.526, 5.787, 23.974], [6.235, 1.348, 18.264], [6.282, 7.199, 23.491], [1.082, 3.435, 21.709], [8.024, 1.906, 25.452], [3.096, 7.282, 21.256], [7.699, 8.322, 20.829], [4.527, 4.399, 19.436], [8.03, 7.156, 25.447], [1.028, 5.792, 23.978], [6.21, 2.118, 21.401], [1.025, 4.353, 25.507], [6.562, 3.132, 19.365], [10.007, 0.835, 19.82], [7.978, 3.262, 21.492], [4.527, 4.347, 25.502], [0.984, 4.841, 20.196], [1.083, 0.847, 21.798], [9.785, 1.955, 23.497], [2.779, 8.451, 25.08], [6.008, 7.79, 17.996], [4.522, 5.965, 21.964], [9.862, 3.547, 19.815], [1.005, 6.311, 21.731], [8.027, 4.348, 25.503], [10.245, 7.343, 16.599], [9.781, 9.926, 23.694], [4.348, 2.426, 18.372], [8.175, 5.942, 15.27], [6.278, 4.673, 23.688], [8.186, 10.156, 20.077], [8.014, 5.943, 21.812], [4.53, 7.154, 25.447], [2.777, 7.203, 23.494], [9.789, 7.205, 23.494], [2.171, 6.339, 15.745], [8.027, 5.788, 23.976], [4.418, 0.962, 21.93], [2.775, 4.675, 23.692], [8.028, 0.537, 23.981], [4.531, 9.596, 25.505], [8.027, 9.598, 25.506], [1.031, 9.601, 25.51], [2.269, 1.568, 15.227], [9.336, 5.766, 16.475], [2.961, 5.686, 19.994], [4.388, 1.691, 15.248], [3.636, 4.761, 17.397], [7.66, 1.359, 14.258], [0.98, 10.049, 19.916], [3.802, 7.34, 14.347], [2.327, 3.734, 14.771], [4.86, 10.393, 17.772], [3.674, 8.211, 16.256], [1.994, 2.548, 17.101], [1.825, 10.418, 16.111], [5.933, 3.929, 14.414], [9.403, 0.518, 14.532], [2.302, 0.655, 13.48], [7.427, 9.761, 13.225], [1.912, 9.007, 20.996], [9.744, 6.036, 19.9], [2.03, 4.805, 16.586], [7.828, 0.2, 18.213], [2.423, 3.327, 19.596], [2.414, 0.91, 19.454], [10.439, 10.012, 13.38], [0.048, 4.569, 15.866], [3.411, 8.077, 19.041], [9.332, 10.061, 15.896], [4.536, 8.613, 17.82], [6.023, 2.332, 14.898], [1.464, 8.517, 16.26]]}, "structure_after_r2SCAN": {"cell_angstrom": [10.5, 10.5, 31.0], "elements": "Si Si Si O O Si O Si O O O O O Si O Si O Si O O O Si O O Si O O O O O Si Si Si O Si Si O Si O O O O Si O Si O O O O O Si Si O O O Si Si O O O Si O O Si O O O O O O O O O O Hf O Hf Hf Hf O O Hf O O O O O O Hf Hf O Hf Hf O O Hf Hf O O Hf Hf Hf O O O Hf O Hf O Hf Hf O O O O O Hf O O Hf O O O O O O O O O O Hf O O O O O Hf O O Hf O O O Hf Mo O O O O Mo Sc O O O O O O Mo O O O O Mo O O O O O O O Mo Mo Sc", "tags": "01111111100001010101110111110010001100111110011111000000000100001001011121112222112112211221212212122121211122121112112211112121121122212122222111111111111111111111111111111", "positions_angstrom": [[6.223, 4.49, 6.858], [6.222, 4.25, 9.967], [8.59, 2.556, 10.686], [3.739, 2.955, 12.769], [8.234, 6.762, 10.329], [1.149, 5.577, 11.123], [0.989, 4.991, 9.619], [9.185, 7.05, 11.609], [10.194, 5.819, 11.823], [4.187, 0.811, 6.208], [7.568, 8.087, 6.309], [6.368, 3.982, 8.386], [7.666, 4.291, 6.11], [6.889, 8.26, 12.912], [9.73, 7.758, 7.79], [4.708, 2.218, 11.729], [4.166, 2.169, 8.402], [3.254, 2.38, 18.553], [9.373, 4.705, 8.045], [0.257, 1.913, 14.899], [5.923, 1.652, 12.761], [1.74, 9.833, 13.189], [4.89, 8.663, 6.663], [2.188, 8.6, 14.147], [7.314, 0.724, 12.483], [5.827, 5.783, 10.222], [6.948, 0.146, 11.004], [8.62, 1.662, 12.044], [3.679, 10.112, 8.501], [10.27, 10.38, 7.518], [7.514, 0.214, 9.506], [9.988, 9.17, 8.532], [6.169, 7.696, 7.118], [6.127, 0.39, 8.683], [6.67, 7.158, 10.162], [3.06, 4.364, 13.285], [9.416, 6.224, 5.761], [9.2, 7.764, 6.256], [10.006, 3.223, 10.447], [1.918, 4.623, 12.16], [5.745, 7.981, 13.973], [10.122, 8.333, 11.242], [1.151, 8.473, 10.676], [8.571, 9.499, 9.209], [10.389, 3.931, 9.057], [6.249, 8.104, 11.403], [8.312, 1.623, 9.39], [7.556, 3.787, 10.761], [1.864, 7.028, 10.863], [8.832, 5.26, 18.003], [9.216, 4.729, 6.414], [3.746, 9.859, 6.881], [6.428, 7.874, 8.742], [5.076, 3.48, 6.253], [2.205, 9.547, 6.34], [0.645, 10.102, 6.185], [0.906, 2.618, 6.515], [0.977, 9.071, 9.152], [0.717, 1.18, 5.713], [5.102, 3.354, 10.677], [3.995, 2.358, 6.781], [5.842, 6.102, 6.82], [2.51, 2.918, 6.389], [4.596, 0.791, 9.164], [4.296, 0.974, 10.762], [0.59, 2.769, 8.135], [10.373, 3.712, 5.838], [1.935, 9.516, 11.617], [10.183, 8.895, 5.49], [6.978, 2.5, 16.511], [1.63, 5.34, 18.159], [3.91, 5.697, 13.439], [10.327, 4.957, 23.812], [5.052, 3.573, 21.21], [8.594, 4.861, 20.021], [8.244, 7.346, 12.886], [1.578, 0.822, 24.105], [6.826, 8.73, 25.202], [3.322, 3.484, 25.204], [6.826, 10.204, 23.812], [5.286, 8.608, 21.276], [10.382, 2.473, 21.499], [6.826, 2.232, 23.619], [10.516, 9.322, 20.803], [6.818, 0.803, 20.268], [5.074, 2.187, 25.577], [1.576, 2.192, 25.577], [6.651, 5.857, 19.971], [6.709, 7.314, 21.474], [10.326, 3.486, 25.204], [3.328, 10.207, 23.818], [10.115, 7.492, 21.496], [6.823, 3.483, 25.203], [1.505, 9.445, 18.533], [1.576, 7.44, 25.577], [10.329, 8.735, 25.206], [3.315, 2.321, 21.556], [3.327, 2.234, 23.618], [8.72, 1.005, 21.945], [5.076, 0.82, 24.103], [5.074, 6.069, 24.097], [6.757, 1.512, 18.361], [6.829, 7.481, 23.615], [1.634, 3.685, 21.818], [8.572, 2.188, 25.575], [3.653, 7.504, 21.354], [8.238, 8.506, 20.795], [5.073, 4.596, 19.501], [8.577, 7.438, 25.57], [1.576, 6.074, 24.101], [6.735, 2.358, 21.501], [1.572, 4.634, 25.63], [7.073, 3.338, 19.463], [10.546, 1.066, 19.944], [8.502, 3.505, 21.602], [5.075, 4.629, 25.625], [1.523, 5.072, 20.296], [1.635, 1.093, 21.912], [10.332, 2.237, 23.62], [3.327, 8.733, 25.204], [6.353, 7.768, 17.672], [5.07, 6.211, 22.084], [10.393, 3.78, 19.945], [1.55, 6.566, 21.827], [8.574, 4.63, 25.626], [10.616, 7.49, 16.682], [10.329, 10.207, 23.817], [4.855, 2.581, 18.478], [8.611, 5.993, 15.333], [6.825, 4.954, 23.812], [8.717, 10.387, 20.216], [8.56, 6.201, 21.937], [5.078, 7.436, 25.57], [3.325, 7.484, 23.617], [10.337, 7.486, 23.618], [2.583, 6.432, 15.802], [8.575, 6.069, 24.099], [4.958, 1.226, 22.042], [3.323, 4.957, 23.815], [8.576, 0.819, 24.104], [5.078, 9.877, 25.629], [8.575, 9.879, 25.629], [1.578, 9.883, 25.634], [2.462, 1.696, 15.24], [9.748, 5.891, 16.568], [3.511, 5.892, 20.09], [4.581, 1.734, 15.283], [4.105, 4.898, 17.441], [7.815, 1.393, 14.267], [1.511, 10.265, 20.055], [3.928, 7.406, 14.372], [2.598, 3.857, 14.808], [5.491, 10.5, 17.768], [3.904, 8.479, 16.264], [2.484, 2.711, 17.172], [1.982, 10.607, 16.194], [6.079, 3.962, 14.408], [9.595, 0.66, 14.561], [2.488, 0.702, 13.527], [7.495, 9.777, 13.222], [2.515, 9.251, 21.094], [10.284, 6.275, 19.991], [2.485, 4.912, 16.682], [8.39, 0.44, 18.346], [2.939, 3.522, 19.676], [2.906, 1.095, 19.522], [10.594, 10.129, 13.416], [0.463, 4.681, 16.034], [4.001, 8.273, 19.079], [9.527, 10.23, 15.941], [4.981, 8.756, 17.725], [6.207, 2.381, 14.929], [1.763, 8.701, 16.371]]}, "run_times": ["melt and quench of 2 cells with the learned potential PET-MAD, 64 runs (173 atoms): 3,276 to 6,754 s each on 4 vCPUs (AMD EPYC).", "r²SCAN relaxation, 128 runs (173 atoms): 110 to 1,056 s each on 16 vCPUs (AMD EPYC, Intel Xeon).", "HSE06 single point, 4 runs (173 atoms): 512 to 878 s each on 16 vCPUs (AMD EPYC, Intel Xeon)."]}